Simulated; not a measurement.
{"material": "amorphous Ti₀.₉Al₀.₁O₁.₉₅ on Ga₂AsSb", "family": "amorphous insulators on silicon, germanium and other cubic channels", "design": {"channel": "Ga2AsSb", "host": "Ti", "guest": "Al", "share": 0.1, "nitrogen": 0}, "what": "one periodic stack of amorphous Ti₀.₉Al₀.₁O₁.₉₅ and Ga₂AsSb(001), with two interfaces", "formula": "Al6Ga48Ti49As20O119Sb20", "method": "A stack is periodic, with two abrupt interfaces on Ga₂AsSb(001), and has no native oxide, interlayer, hydrogen or fixed charge. Both of the channel's faces end in Ga. The insulator has just enough extra anions to take the electrons of the faces' cut bonds. The channel is an unstrained, ordered cell of eight atoms, and not a random alloy. The insulator was melted and quenched between the faces by the learned potential PET-MAD, with every mass set to 25 u, under restraints that keep the channel whole, its back bonds free of anions, the anions apart and the film unpolarised. Then r²SCAN relaxed it for up to about eight steps at one k-point, with the channel's inner planes held, and lined up the two sides by the potentials at their atoms. The insulator's edges are medians over 6 cells of the glass alone, which PET-MAD quenched and r²SCAN relaxed. They are from PBE0 with 1/ε∞ of exact exchange, in one snapshot of PET-MAD's zero-point and 300 K vibrations. The channel's edges are HSE06's at r²SCAN's lattice, with the valence edge raised as spin–orbit coupling raises r²SCAN's. The code is our DFT code, but for the channel's lattice and spin–orbit shift and the glass's ε∞, which are VASP's.", "check_against_measurements": {"summary": "This method failed its check, against internal photoemission from one group on 12 channels and photoemission from seven groups on silicon. Between channels, a change in the insulator's conduction edge over the channel's valence edge was 0.68 eV off (root mean square), where 0.5 was allowed and predicting no change gives 0.70. A change of insulator was 0.69 eV off for electrons, against 0.64, and 0.87 for holes, against 0.92. Without silica, both were about twice as far off as predicting no change. Against internal photoemission, the conduction edges of insulators other than silica lay 0.5 eV too low on silicon, on average, and 0.5 eV too high on germanium. Barriers for holes were 0.7 eV too high on average, and Al₂O₃'s and HfO₂'s on silicon 0.9 to 2.3 eV too high. Nine of the alloy channels weren't compared, SiGe among them. The channel's gap, which the barrier for electrons subtracts, is unchecked, as are the density, the permittivity and the bonds.", "properties": {}}, "caveats": ["The potential feels no long-range field, and it sets where the ions near the interface end up, and so the interface's dipole. Melting eight pairs again in r²SCAN moved their mean barriers by up to 0.7 eV, and the standard errors leave that out.", "A stack has a gap if r²SCAN gives it over 0.3 eV at its one k-point. The others are averaged in, and the mean is unsound if they are the majority.", "By our own rule, a cell is partly crystallised if its cations' strongest Bragg peak is over half a perfect crystal's. Glassy ones have 0.15 to 0.4 of it, and some lie between.", "The hybrid's gaps of these glasses can miss those of real films by about 2 eV either way. Silica's is 9.9 eV against a measured 8.9 (Afanas'ev and Stesmans, 2000)."], "this_stack": {"electron_barrier_ev": 1.27, "hole_barrier_ev": 3.077, "r2scan_gap_at_one_k_point_ev": 1.289}, "mean_of_all_stacks": {"electron_barrier_ev": 1.006, "hole_barrier_ev": 3.342, "percent_with_a_gap": 100.0}, "partly_crystallised": false, "strongest_bragg_peak_of_the_cations": 0.203, "mean_atom_of_the_channel_faces": {"bonds_to_insulator_anions": 2.062, "bonds_to_insulator_cations": 0.0, "bonds_along_the_face": 0.0, "share_with_under_four_bonds": 0.0}, "largest_force_left_ev_angstrom": 0.144, "quench_ps": 14.1, "structure_from_learned_potential": {"lattice_angstrom": [[11.814, 0.0, 0.0], [0.0, 11.814, 0.0], [0.0, 0.0, 34.421]], "sites_fractional": [["Ga", 0.9927, 0.9628, 0.4213], ["Ga", 0.2422, 0.2788, 0.4305], ["Ga", 0.046, 0.5126, 0.43], ["Ga", 0.2279, 0.7357, 0.4261], ["Ga", 0.544, 0.013, 0.4286], ["Ga", 0.7339, 0.2342, 0.4289], ["Ga", 0.4668, 0.4644, 0.4379], ["Ga", 0.7681, 0.7757, 0.4324], ["As", 0.1321, 0.3822, 0.3813], ["Sb", 0.3756, 0.1271, 0.3926], ["As", 0.1219, 0.8577, 0.3806], ["Sb", 0.3893, 0.6264, 0.3896], ["As", 0.6103, 0.3652, 0.391], ["Sb", 0.8893, 0.1337, 0.385], ["As", 0.635, 0.8736, 0.3849], ["Sb", 0.8781, 0.6188, 0.3926], ["Ga", 0.0163, 0.2563, 0.3414], ["Ga", 0.2433, 0.0013, 0.3452], ["Ga", 0.9997, 0.7369, 0.3419], ["Ga", 0.2512, 0.5097, 0.3433], ["Ga", 0.5034, 0.245, 0.3444], ["Ga", 0.7479, 0.0073, 0.3438], ["Ga", 0.5141, 0.7521, 0.3437], ["Ga", 0.7367, 0.4956, 0.3476], ["As", 0.125, 0.125, 0.3003], ["Sb", 0.375, 0.375, 0.3003], ["As", 0.125, 0.625, 0.3003], ["Sb", 0.375, 0.875, 0.3003], ["As", 0.625, 0.125, 0.3003], ["Sb", 0.875, 0.375, 0.3003], ["As", 0.625, 0.625, 0.3003], ["Sb", 0.875, 0.875, 0.3003], ["Ga", 0.0087, 0.0, 0.2574], ["Ga", 0.2413, 0.25, 0.2574], ["Ga", 0.0087, 0.5, 0.2574], ["Ga", 0.2413, 0.75, 0.2574], ["Ga", 0.5087, 0.0, 0.2574], ["Ga", 0.7413, 0.25, 0.2574], ["Ga", 0.5087, 0.5, 0.2574], ["Ga", 0.7413, 0.75, 0.2574], ["As", 0.125, 0.375, 0.2145], ["Sb", 0.375, 0.125, 0.2145], ["As", 0.125, 0.875, 0.2145], ["Sb", 0.375, 0.625, 0.2145], ["As", 0.625, 0.375, 0.2145], ["Sb", 0.875, 0.125, 0.2145], ["As", 0.625, 0.875, 0.2145], ["Sb", 0.875, 0.625, 0.2145], ["Ga", 0.0087, 0.25, 0.1716], ["Ga", 0.2413, 0.0, 0.1716], ["Ga", 0.0087, 0.75, 0.1716], ["Ga", 0.2413, 0.5, 0.1716], ["Ga", 0.5087, 0.25, 0.1716], ["Ga", 0.7413, 0.0, 0.1716], ["Ga", 0.5087, 0.75, 0.1716], ["Ga", 0.7413, 0.5, 0.1716], ["As", 0.125, 0.125, 0.1287], ["Sb", 0.375, 0.375, 0.1287], ["As", 0.125, 0.625, 0.1287], ["Sb", 0.375, 0.875, 0.1287], ["As", 0.625, 0.125, 0.1287], ["Sb", 0.875, 0.375, 0.1287], ["As", 0.625, 0.625, 0.1287], ["Sb", 0.875, 0.875, 0.1287], ["Ga", 0.0102, 0.0023, 0.0839], ["Ga", 0.2439, 0.2416, 0.0868], ["Ga", 0.0045, 0.509, 0.085], ["Ga", 0.2303, 0.7571, 0.0868], ["Ga", 0.5114, 0.0021, 0.0831], ["Ga", 0.7457, 0.2416, 0.0871], ["Ga", 0.5089, 0.5044, 0.0861], ["Ga", 0.7319, 0.7515, 0.0849], ["As", 0.1282, 0.3704, 0.0485], ["Sb", 0.3743, 0.1233, 0.0391], ["As", 0.1216, 0.8748, 0.0398], ["Sb", 0.3615, 0.6317, 0.0457], ["As", 0.6293, 0.3701, 0.0487], ["Sb", 0.8728, 0.1202, 0.0396], ["As", 0.6142, 0.869, 0.0375], ["Sb", 0.8727, 0.6429, 0.0422], ["Ga", 0.9816, 0.2859, 0.0053], ["Ga", 0.2525, 0.9813, 0.9945], ["Ga", 0.9967, 0.7691, 0.9888], ["Ga", 0.2684, 0.4668, 0.0065], ["Ga", 0.49, 0.2843, 0.0037], ["Ga", 0.7671, 0.9591, 0.9972], ["Ga", 0.4467, 0.7732, 0.9949], ["Ga", 0.7608, 0.4802, 0.0083], ["O", 0.9116, 0.3362, 0.6608], ["O", 0.8146, 0.9442, 0.9018], ["O", 0.5336, 0.5041, 0.4838], ["O", 0.6697, 0.4783, 0.9633], ["Ti", 0.3249, 0.2514, 0.8741], ["O", 0.309, 0.8903, 0.5372], ["O", 0.7444, 0.1595, 0.5475], ["O", 0.9978, 0.6216, 0.966], ["O", 0.7163, 0.5929, 0.7848], ["Ti", 0.7194, 0.9943, 0.5603], ["Ti", 0.1299, 0.0871, 0.7246], ["O", 0.2343, 0.6498, 0.9192], ["Ti", 0.9552, 0.9387, 0.9244], ["O", 0.4886, 0.5198, 0.8155], ["Ti", 0.1126, 0.1782, 0.9306], ["O", 0.0163, 0.8614, 0.7956], ["O", 0.7096, 0.3728, 0.8519], ["Ti", 0.0531, 0.1297, 0.4942], ["O", 0.8542, 0.9088, 0.4411], ["Al", 0.7295, 0.7426, 0.5281], ["Ti", 0.1356, 0.8189, 0.8246], ["O", 0.1254, 0.1167, 0.6743], ["Ti", 0.8032, 0.2301, 0.6705], ["Ti", 0.7191, 0.8885, 0.7071], ["O", 0.0892, 0.164, 0.8773], ["Ti", 0.4933, 0.6927, 0.6914], ["Al", 0.6176, 0.6892, 0.767], ["O", 0.0891, 0.5741, 0.5321], ["O", 0.6292, 0.3888, 0.7731], ["O", 0.8832, 0.4479, 0.527], ["O", 0.0865, 0.9875, 0.4631], ["Ti", 0.0077, 0.3507, 0.7629], ["Ti", 0.5672, 0.7383, 0.5979], ["O", 0.3861, 0.4845, 0.9195], ["O", 0.9, 0.1079, 0.4815], ["Ti", 0.4875, 0.595, 0.5226], ["Ti", 0.3711, 0.9746, 0.7109], ["Ti", 0.9951, 0.8647, 0.6963], ["O", 0.937, 0.0789, 0.8098], ["Ti", 0.7727, 0.4658, 0.8064], ["O", 0.2005, 0.0885, 0.9605], ["O", 0.6569, 0.7689, 0.877], ["Ti", 0.9749, 0.6035, 0.8684], ["O", 0.8026, 0.8777, 0.8183], ["Ti", 0.1536, 0.5004, 0.7015], ["Al", 0.7908, 0.0147, 0.4714], ["O", 0.4555, 0.9094, 0.8634], ["O", 0.2396, 0.8532, 0.8752], ["Al", 0.3544, 0.5932, 0.6158], ["O", 0.6962, 0.2541, 0.6331], ["O", 0.0844, 0.6817, 0.8438], ["O", 0.1891, 0.9922, 0.823], ["O", 0.3844, 0.8036, 0.7058], ["O", 0.1207, 0.0349, 0.5298], ["O", 0.4807, 0.9899, 0.7452], ["O", 0.085, 0.8346, 0.9445], ["O", 0.2556, 0.2581, 0.8262], ["Ti", 0.2243, 0.4891, 0.9129], ["O", 0.3225, 0.4519, 0.6098], ["Ti", 0.05, 0.4046, 0.5347], ["Ti", 0.9959, 0.4822, 0.9497], ["Ti", 0.9723, 0.4474, 0.6304], ["O", 0.4206, 0.424, 0.99], ["Ti", 0.6551, 0.1682, 0.9338], ["Ti", 0.0174, 0.7049, 0.5354], ["O", 0.5374, 0.2383, 0.9557], ["O", 0.7553, 0.2871, 0.9282], ["O", 0.0899, 0.7557, 0.7116], ["Ti", 0.4499, 0.5146, 0.8688], ["O", 0.2229, 0.9379, 0.7247], ["O", 0.2699, 0.2132, 0.6091], ["Ti", 0.3999, 0.8547, 0.4958], ["O", 0.4771, 0.9642, 0.4736], ["O", 0.231, 0.7728, 0.7857], ["O", 0.6768, 0.0894, 0.4466], ["Ti", 0.1763, 0.1029, 0.6242], ["O", 0.5189, 0.5975, 0.7378], ["O", 0.8853, 0.532, 0.8339], ["O", 0.2347, 0.3108, 0.911], ["Ti", 0.0571, 0.0536, 0.8435], ["O", 0.9843, 0.2585, 0.5245], ["O", 0.0662, 0.2111, 0.7487], ["O", 0.0223, 0.9337, 0.8734], ["O", 0.4329, 0.6615, 0.8709], ["O", 0.5005, 0.6598, 0.9622], ["O", 0.0358, 0.3922, 0.5878], ["O", 0.0383, 0.7873, 0.4921], ["O", 0.0251, 0.4579, 0.727], ["Ti", 0.2319, 0.7619, 0.7332], ["Ti", 0.7942, 0.8295, 0.8683], ["O", 0.7375, 0.2338, 0.717], ["Ti", 0.5133, 0.5158, 0.9517], ["O", 0.7368, 0.9453, 0.5115], ["O", 0.07, 0.4351, 0.475], ["O", 0.02, 0.908, 0.6462], ["Ti", 0.353, 0.2779, 0.7164], ["O", 0.897, 0.4147, 0.9901], ["Ti", 0.6438, 0.2394, 0.5852], ["O", 0.4217, 0.2968, 0.6703], ["O", 0.5851, 0.4997, 0.8993], ["O", 0.8637, 0.6829, 0.5443], ["O", 0.8474, 0.9677, 0.5847], ["Ti", 0.2241, 0.4907, 0.4908], ["O", 0.697, 0.053, 0.963], ["O", 0.628, 0.1473, 0.8806], ["Ti", 0.379, 0.3168, 0.619], ["O", 0.6688, 0.829, 0.5676], ["O", 0.6366, 0.9505, 0.6653], ["O", 0.2638, 0.7081, 0.6087], ["O", 0.36, 0.3918, 0.7646], ["O", 0.8961, 0.7241, 0.8859], ["O", 0.3268, 0.1056, 0.8887], ["O", 0.2669, 0.8295, 0.4679], ["O", 0.8562, 0.0888, 0.6602], ["Ti", 0.2539, 0.3982, 0.8085], ["O", 0.5949, 0.7129, 0.648], ["O", 0.0023, 0.9858, 0.7305], ["O", 0.4972, 0.7409, 0.5066], ["O", 0.2947, 0.1361, 0.7251], ["O", 0.2904, 0.4681, 0.8548], ["Ti", 0.7862, 0.5185, 0.5608], ["O", 0.1111, 0.8176, 0.5591], ["O", 0.6581, 0.6153, 0.5494], ["O", 0.4949, 0.2229, 0.7421], ["O", 0.2308, 0.3685, 0.7028], ["O", 0.3295, 0.8563, 0.9668], ["O", 0.6318, 0.7716, 0.7246], ["O", 0.5462, 0.7646, 0.8019], ["Ti", 0.9392, 0.0189, 0.6233], ["Ti", 0.248, 0.8399, 0.5858], ["Ti", 0.6082, 0.2508, 0.8449], ["O", 0.2436, 0.6081, 0.7251], ["O", 0.175, 0.4754, 0.9632], ["O", 0.718, 0.3674, 0.5601], ["O", 0.0704, 0.4985, 0.898], ["Ti", 0.2272, 0.7968, 0.9235], ["O", 0.1492, 0.2069, 0.4643], ["Al", 0.4905, 0.1053, 0.7764], ["O", 0.3367, 0.5782, 0.5133], ["Ti", 0.5228, 0.7778, 0.8524], ["O", 0.5006, 0.2891, 0.5863], ["O", 0.5991, 0.067, 0.5918], ["Ti", 0.3353, 0.9973, 0.8511], ["O", 0.7661, 0.3027, 0.4754], ["O", 0.7225, 0.7294, 0.4785], ["O", 0.0406, 0.296, 0.9553], ["O", 0.0391, 0.1137, 0.6012], ["O", 0.4057, 0.0842, 0.8159], ["O", 0.3221, 0.4022, 0.4546], ["Ti", 0.7314, 0.4281, 0.9116], ["O", 0.7723, 0.9691, 0.7467], ["O", 0.2346, 0.9627, 0.6154], ["O", 0.109, 0.4135, 0.7974], ["O", 0.1677, 0.6055, 0.447], ["O", 0.8609, 0.367, 0.779], ["Ti", 0.8238, 0.2865, 0.5216], ["O", 0.4706, 0.3127, 0.8598], ["O", 0.8503, 0.5251, 0.6076], ["O", 0.4689, 0.8583, 0.6058], ["O", 0.2027, 0.3855, 0.5279], ["Ti", 0.4972, 0.4697, 0.7688], ["Al", 0.6398, 0.2537, 0.7527], ["Ti", 0.1455, 0.899, 0.5052], ["O", 0.8651, 0.4967, 0.9148], ["O", 0.409, 0.6035, 0.6636], ["Ti", 0.527, 0.9839, 0.6318], ["O", 0.4651, 0.6264, 0.5815], ["O", 0.4144, 0.0314, 0.6629], ["O", 0.6207, 0.1697, 0.7968], ["O", 0.8494, 0.8191, 0.6928], ["Ti", 0.8917, 0.9543, 0.7839], ["O", 0.8836, 0.8745, 0.9738], ["O", 0.0863, 0.5248, 0.6544], ["O", 0.9868, 0.0764, 0.9386]]}, "structure_after_r2scan": {"lattice_angstrom": [[11.814, 0.0, 0.0], [0.0, 11.814, 0.0], [0.0, 0.0, 34.421]], "sites_fractional": [["Ga", 0.979, 0.9631, 0.419], ["Ga", 0.2376, 0.2753, 0.4294], ["Ga", 0.0394, 0.5114, 0.4297], ["Ga", 0.2195, 0.7351, 0.4257], ["Ga", 0.5344, 0.012, 0.4293], ["Ga", 0.7223, 0.2356, 0.4278], ["Ga", 0.4626, 0.464, 0.436], ["Ga", 0.7605, 0.7797, 0.4325], ["As", 0.1278, 0.3825, 0.3813], ["Sb", 0.3718, 0.126, 0.3927], ["As", 0.1146, 0.8581, 0.3806], ["Sb", 0.3851, 0.6292, 0.3902], ["As", 0.604, 0.3662, 0.3897], ["Sb", 0.8821, 0.1372, 0.3851], ["As", 0.6292, 0.8758, 0.385], ["Sb", 0.8732, 0.6216, 0.3939], ["Ga", 0.0146, 0.2551, 0.3411], ["Ga", 0.2409, 0.9996, 0.3452], ["Ga", 0.996, 0.7335, 0.3416], ["Ga", 0.25, 0.5093, 0.3433], ["Ga", 0.5, 0.2418, 0.3436], ["Ga", 0.7451, 0.0062, 0.3436], ["Ga", 0.5123, 0.7507, 0.3435], ["Ga", 0.7367, 0.497, 0.3474], ["As", 0.125, 0.125, 0.3003], ["Sb", 0.375, 0.375, 0.3003], ["As", 0.125, 0.625, 0.3003], ["Sb", 0.375, 0.875, 0.3003], ["As", 0.625, 0.125, 0.3003], ["Sb", 0.875, 0.375, 0.3003], ["As", 0.625, 0.625, 0.3003], ["Sb", 0.875, 0.875, 0.3003], ["Ga", 0.0087, 0.0, 0.2574], ["Ga", 0.2413, 0.25, 0.2574], ["Ga", 0.0087, 0.5, 0.2574], ["Ga", 0.2413, 0.75, 0.2574], ["Ga", 0.5087, 0.0, 0.2574], ["Ga", 0.7413, 0.25, 0.2574], ["Ga", 0.5087, 0.5, 0.2574], ["Ga", 0.7413, 0.75, 0.2574], ["As", 0.125, 0.375, 0.2145], ["Sb", 0.375, 0.125, 0.2145], ["As", 0.125, 0.875, 0.2145], ["Sb", 0.375, 0.625, 0.2145], ["As", 0.625, 0.375, 0.2145], ["Sb", 0.875, 0.125, 0.2145], ["As", 0.625, 0.875, 0.2145], ["Sb", 0.875, 0.625, 0.2145], ["Ga", 0.0087, 0.25, 0.1716], ["Ga", 0.2413, 0.0, 0.1716], ["Ga", 0.0087, 0.75, 0.1716], ["Ga", 0.2413, 0.5, 0.1716], ["Ga", 0.5087, 0.25, 0.1716], ["Ga", 0.7413, 0.0, 0.1716], ["Ga", 0.5087, 0.75, 0.1716], ["Ga", 0.7413, 0.5, 0.1716], ["As", 0.125, 0.125, 0.1287], ["Sb", 0.375, 0.375, 0.1287], ["As", 0.125, 0.625, 0.1287], ["Sb", 0.375, 0.875, 0.1287], ["As", 0.625, 0.125, 0.1287], ["Sb", 0.875, 0.375, 0.1287], ["As", 0.625, 0.625, 0.1287], ["Sb", 0.875, 0.875, 0.1287], ["Ga", 0.0113, 0.0019, 0.0838], ["Ga", 0.2452, 0.2408, 0.0865], ["Ga", 0.0062, 0.5076, 0.085], ["Ga", 0.2314, 0.7563, 0.0862], ["Ga", 0.5128, 0.0011, 0.0829], ["Ga", 0.7465, 0.2407, 0.0867], ["Ga", 0.5095, 0.5046, 0.0858], ["Ga", 0.7329, 0.7508, 0.0846], ["As", 0.1304, 0.3708, 0.0475], ["Sb", 0.3785, 0.125, 0.0384], ["As", 0.1239, 0.8756, 0.0389], ["Sb", 0.3633, 0.6316, 0.0447], ["As", 0.6312, 0.3706, 0.0478], ["Sb", 0.8757, 0.1209, 0.0389], ["As", 0.6168, 0.8687, 0.0366], ["Sb", 0.8742, 0.6408, 0.0414], ["Ga", 0.9873, 0.2837, 0.0039], ["Ga", 0.2578, 0.9837, 0.9944], ["Ga", 0.9976, 0.7695, 0.9895], ["Ga", 0.2714, 0.4675, 0.005], ["Ga", 0.4937, 0.2854, 0.0023], ["Ga", 0.7711, 0.9624, 0.9969], ["Ga", 0.45, 0.7721, 0.9941], ["Ga", 0.765, 0.4774, 0.0068], ["O", 0.9059, 0.3328, 0.658], ["O", 0.8188, 0.9527, 0.9017], ["O", 0.5249, 0.5007, 0.483], ["O", 0.6729, 0.4769, 0.9618], ["Ti", 0.3301, 0.2357, 0.8708], ["O", 0.3033, 0.8833, 0.5384], ["O", 0.7365, 0.1517, 0.548], ["O", 0.0035, 0.6221, 0.9655], ["O", 0.753, 0.5712, 0.7705], ["Ti", 0.7112, 0.9862, 0.56], ["Ti", 0.1404, 0.0812, 0.7276], ["O", 0.2405, 0.656, 0.9195], ["Ti", 0.9606, 0.9394, 0.924], ["O", 0.4429, 0.4831, 0.81], ["Ti", 0.1248, 0.1802, 0.9284], ["O", 0.005, 0.8556, 0.796], ["O", 0.715, 0.3692, 0.8526], ["Ti", 0.0483, 0.1305, 0.4945], ["O", 0.8435, 0.9146, 0.4424], ["Al", 0.7178, 0.7315, 0.527], ["Ti", 0.1238, 0.8145, 0.8271], ["O", 0.1385, 0.1117, 0.6771], ["Ti", 0.7969, 0.2305, 0.669], ["Ti", 0.7167, 0.8763, 0.7075], ["O", 0.1007, 0.1614, 0.8739], ["Ti", 0.4888, 0.6784, 0.6911], ["Al", 0.6362, 0.6541, 0.7605], ["O", 0.0739, 0.5739, 0.5334], ["O", 0.6348, 0.3876, 0.78], ["O", 0.8771, 0.437, 0.5246], ["O", 0.0641, 0.9884, 0.4631], ["Ti", 0.0226, 0.3464, 0.7654], ["Ti", 0.5656, 0.7265, 0.5983], ["O", 0.3886, 0.4835, 0.9177], ["O", 0.8812, 0.1198, 0.487], ["Ti", 0.4792, 0.5916, 0.5213], ["Ti", 0.379, 0.9674, 0.7127], ["Ti", 0.9906, 0.8696, 0.6959], ["O", 0.9323, 0.0759, 0.8101], ["Ti", 0.7823, 0.4575, 0.8034], ["O", 0.2073, 0.0885, 0.9589], ["O", 0.6336, 0.7976, 0.8811], ["Ti", 0.9584, 0.603, 0.8726], ["O", 0.7905, 0.8813, 0.8216], ["Ti", 0.1467, 0.4959, 0.6981], ["Al", 0.7792, 0.0208, 0.4719], ["O", 0.4446, 0.8942, 0.8366], ["O", 0.2425, 0.8555, 0.8741], ["Al", 0.3451, 0.589, 0.6137], ["O", 0.6879, 0.2509, 0.6323], ["O", 0.0722, 0.6863, 0.8493], ["O", 0.1831, 0.9898, 0.8188], ["O", 0.3878, 0.7961, 0.7099], ["O", 0.1183, 0.0342, 0.5282], ["O", 0.4909, 0.0074, 0.7441], ["O", 0.0885, 0.8363, 0.9438], ["O", 0.2645, 0.2781, 0.8238], ["Ti", 0.2262, 0.5036, 0.9103], ["O", 0.3181, 0.4463, 0.6083], ["Ti", 0.0459, 0.4055, 0.5334], ["Ti", 0.0049, 0.4816, 0.9503], ["Ti", 0.9632, 0.447, 0.6279], ["O", 0.4239, 0.425, 0.9884], ["Ti", 0.6581, 0.1678, 0.9326], ["Ti", 0.0032, 0.7036, 0.5333], ["O", 0.5413, 0.24, 0.9541], ["O", 0.7598, 0.2864, 0.9281], ["O", 0.0914, 0.7668, 0.7109], ["Ti", 0.4492, 0.504, 0.8675], ["O", 0.2331, 0.9385, 0.7302], ["O", 0.2675, 0.2015, 0.6091], ["Ti", 0.3899, 0.8503, 0.4958], ["O", 0.4662, 0.9604, 0.4741], ["O", 0.2185, 0.7634, 0.7871], ["O", 0.6653, 0.0924, 0.4464], ["Ti", 0.1729, 0.0942, 0.6254], ["O", 0.5257, 0.5691, 0.7348], ["O", 0.8778, 0.5355, 0.8358], ["O", 0.2461, 0.296, 0.9083], ["Ti", 0.0556, 0.0512, 0.8425], ["O", 0.9865, 0.2559, 0.5251], ["O", 0.087, 0.2086, 0.7534], ["O", 0.0279, 0.9269, 0.8716], ["O", 0.4408, 0.6527, 0.8658], ["O", 0.5027, 0.6573, 0.9614], ["O", 0.0336, 0.3912, 0.5873], ["O", 0.0273, 0.783, 0.489], ["O", 0.0271, 0.4427, 0.7258], ["Ti", 0.2295, 0.7576, 0.7349], ["Ti", 0.779, 0.8364, 0.8718], ["O", 0.7372, 0.2391, 0.7169], ["Ti", 0.5166, 0.514, 0.9503], ["O", 0.7199, 0.9477, 0.5105], ["O", 0.067, 0.4331, 0.4748], ["O", 0.0162, 0.9139, 0.6459], ["Ti", 0.3411, 0.2824, 0.7111], ["O", 0.9026, 0.4135, 0.9888], ["Ti", 0.6379, 0.2336, 0.5838], ["O", 0.4242, 0.2926, 0.6672], ["O", 0.5871, 0.4963, 0.8974], ["O", 0.8528, 0.6764, 0.5421], ["O", 0.8447, 0.9618, 0.5824], ["Ti", 0.223, 0.4863, 0.4882], ["O", 0.6957, 0.052, 0.9622], ["O", 0.6317, 0.1476, 0.8792], ["Ti", 0.3736, 0.3101, 0.6167], ["O", 0.6653, 0.8184, 0.5673], ["O", 0.6347, 0.9401, 0.6662], ["O", 0.2531, 0.7015, 0.6049], ["O", 0.3363, 0.396, 0.7543], ["O", 0.8749, 0.7241, 0.8883], ["O", 0.3361, 0.0879, 0.8851], ["O", 0.2528, 0.8318, 0.4681], ["O", 0.8489, 0.0884, 0.6588], ["Ti", 0.2643, 0.4176, 0.8075], ["O", 0.5911, 0.6938, 0.6488], ["O", 0.0082, 0.9889, 0.7297], ["O", 0.4904, 0.7388, 0.5064], ["O", 0.3088, 0.1376, 0.7273], ["O", 0.2808, 0.4845, 0.8565], ["Ti", 0.7771, 0.5042, 0.5576], ["O", 0.0933, 0.8194, 0.5568], ["O", 0.6485, 0.6044, 0.5474], ["O", 0.4949, 0.2613, 0.7442], ["O", 0.2214, 0.3623, 0.6913], ["O", 0.3327, 0.8583, 0.9659], ["O", 0.6302, 0.7562, 0.7237], ["O", 0.5832, 0.707, 0.8031], ["Ti", 0.9312, 0.0186, 0.6215], ["Ti", 0.2296, 0.8345, 0.5835], ["Ti", 0.6112, 0.2529, 0.8441], ["O", 0.2317, 0.6048, 0.7239], ["O", 0.1791, 0.4731, 0.9613], ["O", 0.7111, 0.3576, 0.5587], ["O", 0.0704, 0.501, 0.898], ["Ti", 0.2303, 0.8053, 0.9232], ["O", 0.1452, 0.2036, 0.4641], ["Al", 0.476, 0.1269, 0.7733], ["O", 0.3278, 0.5799, 0.5119], ["Ti", 0.5255, 0.7676, 0.8454], ["O", 0.4929, 0.2802, 0.5837], ["O", 0.5942, 0.0581, 0.5925], ["Ti", 0.331, 0.9936, 0.8428], ["O", 0.7553, 0.3024, 0.4746], ["O", 0.7118, 0.7284, 0.4775], ["O", 0.0495, 0.2932, 0.9542], ["O", 0.0354, 0.1141, 0.6028], ["O", 0.3893, 0.1054, 0.8125], ["O", 0.3186, 0.3989, 0.4536], ["Ti", 0.7351, 0.4263, 0.9104], ["O", 0.7718, 0.9584, 0.7464], ["O", 0.2296, 0.9543, 0.6154], ["O", 0.1162, 0.4282, 0.7968], ["O", 0.1616, 0.6035, 0.4469], ["O", 0.8747, 0.3523, 0.7825], ["Ti", 0.8228, 0.2683, 0.5182], ["O", 0.4734, 0.311, 0.861], ["O", 0.839, 0.5183, 0.6049], ["O", 0.4731, 0.8473, 0.6086], ["O", 0.1992, 0.3881, 0.5274], ["Ti", 0.4865, 0.438, 0.7638], ["Al", 0.6478, 0.2584, 0.7548], ["Ti", 0.1303, 0.8968, 0.502], ["O", 0.869, 0.4979, 0.9144], ["O", 0.3937, 0.6033, 0.6626], ["Ti", 0.5252, 0.9752, 0.6326], ["O", 0.4594, 0.6208, 0.5812], ["O", 0.4102, 0.0202, 0.6636], ["O", 0.6133, 0.1691, 0.7954], ["O", 0.8475, 0.8132, 0.6917], ["Ti", 0.8824, 0.9485, 0.7867], ["O", 0.8877, 0.8774, 0.9727], ["O", 0.0705, 0.5311, 0.6539], ["O", 0.9948, 0.0763, 0.9362]]}, "definitions": "The barrier for holes is the channel's valence edge less the insulator's, and that for electrons is the insulator's conduction edge less the channel's. By our own rule, the glass's valence edge passes over one filled level for every 20 anions, which in oxides usually puts it 0.2 to 0.7 eV under the highest, and with nitrogen can put it further. Its conduction edge passes over up to as many empty levels that are spread over fewer than ten atoms.", "run_times": ["r²SCAN and HSE06 on the channel's crystal in our DFT code (8 atoms): 91 s on 16 vCPUs (AMD EPYC).", "melt, quench and vibrations of the glass with PET-MAD, 6 runs (106 atoms): 2,330 to 3,290 s each on 4 vCPUs (AMD EPYC).", "r²SCAN relaxation of the glass in our DFT code, 6 runs (106 atoms): 191 to 702 s each on 16 vCPUs (AMD EPYC, Intel Xeon).", "levels of the glass in our DFT code, once with HSE06 and twice with dielectric-dependent PBE0, 6 runs (106 atoms): 245 to 395 s each on 16 vCPUs (AMD EPYC).", "melt and quench of the insulator on the channel with PET-MAD, 10 runs (262 atoms): 680 to 1,458 s each on 16 vCPUs (AMD EPYC, Intel Xeon).", "r²SCAN relaxation of the stack in our DFT code, 10 runs (262 atoms): 291 to 994 s each on 16 vCPUs (AMD EPYC, Intel Xeon)."]}